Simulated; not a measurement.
{"formula": "YTe3", "space_group": "Cmcm", "property": "orbital make-up of the electronic states", "method": {"name": "r²SCAN+rVV10, with Löwdin's projections of the states", "program": "our DFT code", "known_error": "In our tests on 61 crystals, our DFT code and VASP agreed within 0.05 eV on a centre and 1 point on a share nine times in ten, but another choice of orbitals often changes a share by 10 to 60% of itself, and typically moves a centre by 0.1 eV, or by 0.3 for an early metal's d and 0.7 for a metal's p."}, "notes": ["Our DFT code projects the states on free atoms' orbitals, made orthogonal by Löwdin's method, and our own script averages over energy, so counts and shares are approximate.", "A shell's centre is the mean energy of the middle 80% of its filled states, over all its element's atoms, and its marks are the means around their 10% and 90% points. Its count includes its share of the bonds, so a formally empty shell has one too.", "Energies are from the Fermi level, and states are counted down to −17 eV. A shell may have gaps between its marks, so its centre is a mean and needn't be a level. Weight in a distant band can pull a mark far out, and the centre too.", "Densities of states are of both spins, and are converged to about 5%, except beside narrow peaks and in dips. Those at the Fermi level are averaged over about 0.1 eV, so beside a steep edge they take in its tail.", "The rest of the states lies in shells that aren't named, such as most elements' outer s, or in no orbital, as between the atoms. Most metals' empty p shells aren't projected on, so their neighbours' counts and shares take in part of that weight.", "The d shell of Y is wide enough to take in part of the neighbours' states, so its weight in the filled states and at the Fermi level can be too high.", "These states are calculated without spin–orbit coupling, which would split Te 5p."], "structure": {"cell": {"a": 4.272, "b": 25.743, "c": 4.363}, "sites": [["Y", "4c", 0, 0.1702, 0.25], ["Te", "4c", 0, 0.2942, 0.25], ["Te", "4c", 0, 0.5726, 0.25], ["Te", "4c", 0, 0.9272, 0.25]], "relaxed_in": "r²SCAN+rVV10", "starting_structure": "a calculated one from the Materials Project"}, "values": {"filled_shells": {"Y 4d": {"electrons_per_atom": 2.0, "centre_eV": null, "lower_mark_eV": null, "upper_mark_eV": -0.9}, "Te 5s": {"electrons_per_atom": 1.8, "centre_eV": -11.16, "lower_mark_eV": -13.1, "upper_mark_eV": -7.3}, "Te 5p": {"electrons_per_atom": 4.3, "centre_eV": -2.79, "lower_mark_eV": -5.6, "upper_mark_eV": -0.8}}, "states_at_the_fermi_level_per_eV_per_atom": 0.2, "mean_states_per_eV_per_atom_in_ranges_from_the_fermi_level": {"−1.5 to 0 eV": 0.64, "−0.3 to 0 eV": 0.27, "0 to 0.3 eV": 0.19, "0 to 1.5 eV": 0.18}, "shares_at_the_fermi_level_percent": {"Te 5p": 86, "Te 5s": 6, "Y 4d": 5, "the rest": 4}, "states_at_the_fermi_level_per_eV_per_atom_of_its_element": {"Y 4d": 0.037, "Te 5s": 0.017, "Te 5p": 0.23}}, "ground_state": {"method": "r²SCAN+rVV10", "program": "our DFT code", "energy_above_hull_meV_per_atom": 0, "magnetic_order": "none"}, "notes_on_the_results": {"notes": ["Part of Y 4d lies far down, among the s bands, which pull its lower mark down to −9.5 eV, and can pull its centre too, which comes out at −2.84 eV, so neither is given as a value.", "Within 1.5 eV of the Fermi level the density of states, per eV and atom and averaged over about 0.1 eV, is highest (1.17) at the lower end of that range. Within 1.5 eV of the Fermi level it is lowest (0.17) at +0.70 eV."]}, "run_times": {"this_property": ["Our DFT code, r²SCAN+rVV10 single point with density of states (8 atoms, 648 k-points, 3,840-point k-mesh for the density of states): 41 s on 16 vCPUs (AMD EPYC)."]}}